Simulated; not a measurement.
{"material": "amorphous Al₀.₆Ti₀.₄O₁.₂₄N₀.₃₁ on GaN", "family": "amorphous insulators on GaN and silicon carbide", "design": {"channel": "GaN", "host": "Al", "guest": "Ti", "share": 0.4, "nitrogen": 0.2}, "what": "one periodic stack of amorphous Al₀.₆Ti₀.₄O₁.₂₄N₀.₃₁ and GaN(0001), with two interfaces", "formula": "Al30Ga120Ti20H18N138O67", "method": "Quenched from the melt with the learned potential PET-MAD, and partly relaxed in r²SCAN with the channel's inner planes held. The barriers use this stack's line-up, HSE06 edges for the channel, and dielectric-dependent PBE0 edges for the vibrating glass. The channel is two mirrored halves, whose backs are capped with hydrogen and face each other across a gap.", "check_against_measurements": {"summary": "Barriers for holes were compared with 18 photoemission values from three groups, mostly of simple oxides on GaN. A change of insulator within one group's values was 0.63 eV off, against 1.03 eV for predicting no change, but among the metal oxides alone it was hardly better than predicting no change. Barriers for electrons failed the same check (1.6 eV off, no better than no change), and oxynitrides, the interface's own dipole and the other properties are unchecked.", "properties": {"barrier for holes": {"bar": "missed, with an error in a change of 0.63 eV, where 0.5 was allowed and predicting no change gives 1.03", "least_change_taken_as_resolved": "0.65 eV"}}, "failed": {"barrier for electrons": "an error in a change of 1.63 eV, against a bar of 0.50 and 1.60 for predicting no change"}}, "known_limit": "Against 12 measured cases on GaN and SiC, ten of this method's conduction edges were within about 0.8 eV, as often high as low. MgO's was about 3 eV too low, and that of an oxide of Al and Ti 1.5 eV too high. So a change in the barrier for electrons between insulators was no better than predicting none.", "caveats": ["By our own rule, a cell is partly crystallised if its cations' strongest Bragg peak is over half a perfect crystal's. Glassy ones have 0.15 to 0.4 of it, and some lie between.", "The hybrid's gaps of these glasses can miss those of real films by about 2 eV either way. Silica's is 9.9 eV against a measured 8.9 (Afanas'ev and Stesmans, 2000), and MgO's barriers on GaN are 2.3 eV for holes and 0.1 for electrons, against a measured 1.2 and 2.8 (Supardan and colleagues, 2019)."], "why_null": "On GaN, this method put the conduction edge about 3 eV too low for MgO, and 1.5 eV too high for an oxide of Al and Ti, so it gives no barrier for electrons for insulators like those.", "against_photoemission": "This very pair wasn't compared. In the check's Al₀.₆₄Ti₀.₃₆O₁.₆₈ on GaN, the insulator's conduction edge over the channel's valence edge is 1.55 eV above one group's measured value, and the barrier for holes is 0.66 eV above one group's measured value. Nitrogen moves the valence edge, and this design may miss by another amount.", "quench_ps": 13.8, "partly_crystallised": false, "strongest_bragg_peak_of_the_cations": 0.374, "barriers_ev": {"electrons": null, "holes": 0.426}, "r2scan_gap_at_one_k_point_ev": 1.592, "largest_force_left_ev_angstrom": 0.091, "structure_from_learned_potential": {"lattice_angstrom": [[9.567, 5.524, 0.0], [-9.567, 5.524, 0.0], [0.0, 0.0, 45.893]], "sites_fractional": [["Ga", 0.0037, 0.5089, 0.6096], ["Ga", 0.1747, 0.8424, 0.6118], ["Ga", 0.0025, 0.0054, 0.6093], ["Ga", 0.1693, 0.3431, 0.6132], ["Ga", 0.34, 0.6732, 0.6149], ["Ga", 0.3379, 0.1742, 0.6106], ["Ga", 0.5057, 0.5077, 0.6104], ["Ga", 0.6703, 0.8382, 0.6096], ["Ga", 0.5067, 0.0061, 0.6129], ["Ga", 0.6739, 0.3386, 0.6116], ["Ga", 0.8354, 0.6701, 0.6082], ["Ga", 0.8412, 0.1728, 0.613], ["N", 0.1748, 0.6755, 0.5987], ["N", 0.3413, 0.008, 0.5976], ["N", 0.1698, 0.1762, 0.5978], ["N", 0.3352, 0.5048, 0.598], ["N", 0.5025, 0.8385, 0.5978], ["N", 0.5065, 0.3391, 0.5982], ["N", 0.6699, 0.6728, 0.5956], ["N", 0.8368, 0.0063, 0.5969], ["N", 0.6733, 0.1713, 0.598], ["N", 0.8357, 0.5031, 0.5957], ["N", 0.0057, 0.8387, 0.5973], ["N", 0.0043, 0.3397, 0.5976], ["Ga", 0.1688, 0.6683, 0.5554], ["Ga", 0.3349, 0.0009, 0.555], ["Ga", 0.1674, 0.169, 0.5549], ["Ga", 0.3329, 0.5007, 0.5554], ["Ga", 0.4994, 0.8336, 0.5553], ["Ga", 0.5014, 0.3342, 0.555], ["Ga", 0.6666, 0.6673, 0.5538], ["Ga", 0.8334, 0.0011, 0.5545], ["Ga", 0.6675, 0.1669, 0.5554], ["Ga", 0.8332, 0.4995, 0.5539], ["Ga", 0.0013, 0.834, 0.5545], ["Ga", 0.0006, 0.3334, 0.555], ["N", 0.0, 0.5, 0.5408], ["N", 0.1667, 0.8333, 0.5408], ["N", 0.0, 0.0, 0.5408], ["N", 0.1667, 0.3333, 0.5408], ["N", 0.3333, 0.6667, 0.5408], ["N", 0.3333, 0.1667, 0.5408], ["N", 0.5, 0.5, 0.5408], ["N", 0.6667, 0.8333, 0.5408], ["N", 0.5, 0.0, 0.5408], ["N", 0.6667, 0.3333, 0.5408], ["N", 0.8333, 0.6667, 0.5408], ["N", 0.8333, 0.1667, 0.5408], ["Ga", 0.0, 0.5, 0.4982], ["Ga", 0.1667, 0.8333, 0.4982], ["Ga", 0.0, 0.0, 0.4982], ["Ga", 0.1667, 0.3333, 0.4982], ["Ga", 0.3333, 0.6667, 0.4982], ["Ga", 0.3333, 0.1667, 0.4982], ["Ga", 0.5, 0.5, 0.4982], ["Ga", 0.6667, 0.8333, 0.4982], ["Ga", 0.5, 0.0, 0.4982], ["Ga", 0.6667, 0.3333, 0.4982], ["Ga", 0.8333, 0.6667, 0.4982], ["Ga", 0.8333, 0.1667, 0.4982], ["N", 0.1667, 0.6667, 0.4842], ["N", 0.3333, 1.0, 0.4842], ["N", 0.1667, 0.1667, 0.4842], ["N", 0.3333, 0.5, 0.4842], ["N", 0.5, 0.8333, 0.4842], ["N", 0.5, 0.3333, 0.4842], ["N", 0.6667, 0.6667, 0.4842], ["N", 0.8333, 1.0, 0.4842], ["N", 0.6667, 0.1667, 0.4842], ["N", 0.8333, 0.5, 0.4842], ["N", 0.0, 0.8333, 0.4842], ["N", 1.0, 0.3333, 0.4842], ["Ga", 0.1667, 0.6667, 0.4416], ["Ga", 0.3333, 1.0, 0.4416], ["Ga", 0.1667, 0.1667, 0.4416], ["Ga", 0.3333, 0.5, 0.4416], ["Ga", 0.5, 0.8333, 0.4416], ["Ga", 0.5, 0.3333, 0.4416], ["Ga", 0.6667, 0.6667, 0.4416], ["Ga", 0.8333, 1.0, 0.4416], ["Ga", 0.6667, 0.1667, 0.4416], ["Ga", 0.8333, 0.5, 0.4416], ["Ga", 0.0, 0.8333, 0.4416], ["Ga", 1.0, 0.3333, 0.4416], ["N", 0.0, 0.5, 0.4276], ["N", 0.1667, 0.8333, 0.4276], ["N", 0.0, 0.0, 0.4276], ["N", 0.1667, 0.3333, 0.4276], ["N", 0.3333, 0.6667, 0.4276], ["N", 0.3333, 0.1667, 0.4276], ["N", 0.5, 0.5, 0.4276], ["N", 0.6667, 0.8333, 0.4276], ["N", 0.5, 0.0, 0.4276], ["N", 0.6667, 0.3333, 0.4276], ["N", 0.8333, 0.6667, 0.4276], ["N", 0.8333, 0.1667, 0.4276], ["Ga", 0.0, 0.5, 0.385], ["Ga", 0.1667, 0.8333, 0.385], ["Ga", 0.0, 0.0, 0.385], ["Ga", 0.1667, 0.3333, 0.385], ["Ga", 0.3333, 0.6667, 0.385], ["Ga", 0.3333, 0.1667, 0.385], ["Ga", 0.5, 0.5, 0.385], ["Ga", 0.6667, 0.8333, 0.385], ["Ga", 0.5, 0.0, 0.385], ["Ga", 0.6667, 0.3333, 0.385], ["Ga", 0.8333, 0.6667, 0.385], ["Ga", 0.8333, 0.1667, 0.385], ["N", 0.1667, 0.6667, 0.3711], ["N", 0.3333, 1.0, 0.3711], ["N", 0.1667, 0.1667, 0.3711], ["N", 0.3333, 0.5, 0.3711], ["N", 0.5, 0.8333, 0.3711], ["N", 0.5, 0.3333, 0.3711], ["N", 0.6667, 0.6667, 0.3711], ["N", 0.8333, 1.0, 0.3711], ["N", 0.6667, 0.1667, 0.3711], ["N", 0.8333, 0.5, 0.3711], ["N", 0.0, 0.8333, 0.3711], ["N", 1.0, 0.3333, 0.3711], ["H", 0.3333, 1.0, 0.3488], ["H", 0.1667, 0.1667, 0.3488], ["H", 0.3333, 0.5, 0.3488], ["H", 0.5, 0.8333, 0.3488], ["H", 0.6667, 0.6667, 0.3488], ["H", 0.6667, 0.1667, 0.3488], ["H", 0.8333, 0.5, 0.3488], ["H", 0.0, 0.8333, 0.3488], ["H", 1.0, 0.3333, 0.3488], ["Ga", 0.9995, 0.4977, 0.0], ["Ga", 0.1665, 0.8332, 0.0016], ["Ga", 0.992, 0.9929, 0.0004], ["Ga", 0.169, 0.3323, 0.9996], ["Ga", 0.3315, 0.6684, 0.9995], ["Ga", 0.3304, 0.1666, 0.0037], ["Ga", 0.5006, 0.498, 0.9992], ["Ga", 0.664, 0.8347, 0.9993], ["Ga", 0.4976, 0.0025, 0.0012], ["Ga", 0.6665, 0.3337, 0.0], ["Ga", 0.8374, 0.6644, 0.9996], ["Ga", 0.8348, 0.1655, 0.9991], ["N", 0.1655, 0.6654, 0.0145], ["N", 0.3315, 0.9999, 0.0155], ["N", 0.1586, 0.1625, 0.0142], ["N", 0.3332, 0.5016, 0.0132], ["N", 0.4973, 0.8337, 0.0138], ["N", 0.4996, 0.3333, 0.0149], ["N", 0.6685, 0.6678, 0.012], ["N", 0.829, 0.9988, 0.0143], ["N", 0.6684, 0.1658, 0.0133], ["N", 0.835, 0.4996, 0.015], ["N", 0.9999, 0.832, 0.0146], ["N", 0.0011, 0.3308, 0.0135], ["Ga", 0.1665, 0.6661, 0.0567], ["Ga", 0.3331, 0.9996, 0.0575], ["Ga", 0.1647, 0.1661, 0.0568], ["Ga", 0.3333, 0.5004, 0.0561], ["Ga", 0.4996, 0.8331, 0.0564], ["Ga", 0.5009, 0.3341, 0.0569], ["Ga", 0.6673, 0.667, 0.0557], ["Ga", 0.8326, 0.0001, 0.0565], ["Ga", 0.6675, 0.1669, 0.0562], ["Ga", 0.8339, 0.5003, 0.0567], ["Ga", 0.9998, 0.8329, 0.0568], ["Ga", 0.0001, 0.3329, 0.0562], ["N", 0.0, 0.5, 0.0705], ["N", 0.1667, 0.8333, 0.0705], ["N", 0.0, 0.0, 0.0705], ["N", 0.1667, 0.3333, 0.0705], ["N", 0.3333, 0.6667, 0.0705], ["N", 0.3333, 0.1667, 0.0705], ["N", 0.5, 0.5, 0.0705], ["N", 0.6667, 0.8333, 0.0705], ["N", 0.5, 0.0, 0.0705], ["N", 0.6667, 0.3333, 0.0705], ["N", 0.8333, 0.6667, 0.0705], ["N", 0.8333, 0.1667, 0.0705], ["Ga", 0.0, 0.5, 0.1132], ["Ga", 0.1667, 0.8333, 0.1132], ["Ga", 0.0, 0.0, 0.1132], ["Ga", 0.1667, 0.3333, 0.1132], ["Ga", 0.3333, 0.6667, 0.1132], ["Ga", 0.3333, 0.1667, 0.1132], ["Ga", 0.5, 0.5, 0.1132], ["Ga", 0.6667, 0.8333, 0.1132], ["Ga", 0.5, 0.0, 0.1132], ["Ga", 0.6667, 0.3333, 0.1132], ["Ga", 0.8333, 0.6667, 0.1132], ["Ga", 0.8333, 0.1667, 0.1132], ["N", 0.1667, 0.6667, 0.1271], ["N", 0.3333, 1.0, 0.1271], ["N", 0.1667, 0.1667, 0.1271], ["N", 0.3333, 0.5, 0.1271], ["N", 0.5, 0.8333, 0.1271], ["N", 0.5, 0.3333, 0.1271], ["N", 0.6667, 0.6667, 0.1271], ["N", 0.8333, 1.0, 0.1271], ["N", 0.6667, 0.1667, 0.1271], ["N", 0.8333, 0.5, 0.1271], ["N", 0.0, 0.8333, 0.1271], ["N", 1.0, 0.3333, 0.1271], ["Ga", 0.1667, 0.6667, 0.1698], ["Ga", 0.3333, 1.0, 0.1698], ["Ga", 0.1667, 0.1667, 0.1698], ["Ga", 0.3333, 0.5, 0.1698], ["Ga", 0.5, 0.8333, 0.1698], ["Ga", 0.5, 0.3333, 0.1698], ["Ga", 0.6667, 0.6667, 0.1698], ["Ga", 0.8333, 1.0, 0.1698], ["Ga", 0.6667, 0.1667, 0.1698], ["Ga", 0.8333, 0.5, 0.1698], ["Ga", 0.0, 0.8333, 0.1698], ["Ga", 1.0, 0.3333, 0.1698], ["N", 0.0, 0.5, 0.1837], ["N", 0.1667, 0.8333, 0.1837], ["N", 0.0, 0.0, 0.1837], ["N", 0.1667, 0.3333, 0.1837], ["N", 0.3333, 0.6667, 0.1837], ["N", 0.3333, 0.1667, 0.1837], ["N", 0.5, 0.5, 0.1837], ["N", 0.6667, 0.8333, 0.1837], ["N", 0.5, 0.0, 0.1837], ["N", 0.6667, 0.3333, 0.1837], ["N", 0.8333, 0.6667, 0.1837], ["N", 0.8333, 0.1667, 0.1837], ["Ga", 0.0, 0.5, 0.2264], ["Ga", 0.1667, 0.8333, 0.2264], ["Ga", 0.0, 0.0, 0.2264], ["Ga", 0.1667, 0.3333, 0.2264], ["Ga", 0.3333, 0.6667, 0.2264], ["Ga", 0.3333, 0.1667, 0.2264], ["Ga", 0.5, 0.5, 0.2264], ["Ga", 0.6667, 0.8333, 0.2264], ["Ga", 0.5, 0.0, 0.2264], ["Ga", 0.6667, 0.3333, 0.2264], ["Ga", 0.8333, 0.6667, 0.2264], ["Ga", 0.8333, 0.1667, 0.2264], ["N", 0.1667, 0.6667, 0.2403], ["N", 0.3333, 1.0, 0.2403], ["N", 0.1667, 0.1667, 0.2403], ["N", 0.3333, 0.5, 0.2403], ["N", 0.5, 0.8333, 0.2403], ["N", 0.5, 0.3333, 0.2403], ["N", 0.6667, 0.6667, 0.2403], ["N", 0.8333, 1.0, 0.2403], ["N", 0.6667, 0.1667, 0.2403], ["N", 0.8333, 0.5, 0.2403], ["N", 0.0, 0.8333, 0.2403], ["N", 1.0, 0.3333, 0.2403], ["H", 0.3333, 1.0, 0.2625], ["H", 0.1667, 0.1667, 0.2625], ["H", 0.3333, 0.5, 0.2625], ["H", 0.5, 0.8333, 0.2625], ["H", 0.6667, 0.6667, 0.2625], ["H", 0.6667, 0.1667, 0.2625], ["H", 0.8333, 0.5, 0.2625], ["H", 0.0, 0.8333, 0.2625], ["H", 1.0, 0.3333, 0.2625], ["O", 0.8659, 0.9444, 0.9108], ["O", 0.0626, 0.2877, 0.8266], ["O", 0.1421, 0.5769, 0.7187], ["O", 0.8206, 0.2685, 0.8575], ["Al", 0.3638, 0.4433, 0.8693], ["O", 0.3767, 0.6509, 0.7497], ["Ti", 0.8675, 0.0073, 0.6777], ["N", 0.0091, 0.4925, 0.9585], ["O", 0.8725, 0.1656, 0.9578], ["O", 0.8041, 0.637, 0.6472], ["Al", 0.3638, 0.1753, 0.8747], ["O", 0.199, 0.5658, 0.8011], ["N", 0.7613, 0.5482, 0.8112], ["N", 0.5712, 0.1456, 0.7056], ["Al", 0.3909, 0.9503, 0.775], ["Ti", 0.5518, 0.5242, 0.7184], ["Al", 0.0879, 0.3612, 0.7908], ["O", 0.5291, 0.526, 0.8508], ["Al", 0.7849, 0.9994, 0.9376], ["O", 0.3797, 0.4354, 0.7028], ["O", 0.1789, 0.8342, 0.961], ["O", 0.6535, 0.0036, 0.9149], ["Al", 0.7642, 0.2044, 0.7887], ["O", 0.5342, 0.9281, 0.7676], ["N", 0.4886, 0.7387, 0.9073], ["Al", 0.3543, 0.5051, 0.6693], ["O", 0.6929, 0.8538, 0.8625], ["Al", 0.1277, 0.1763, 0.8388], ["O", 0.5475, 0.0458, 0.8651], ["O", 0.1712, 0.3879, 0.6553], ["O", 0.5652, 0.6914, 0.6965], ["N", 0.4714, 0.4783, 0.9586], ["Al", 0.8808, 0.7441, 0.8211], ["O", 0.9259, 0.3717, 0.7918], ["O", 0.9842, 0.5056, 0.6495], ["O", 0.0196, 0.3471, 0.9065], ["O", 0.4625, 0.8163, 0.8507], ["Ti", 0.0069, 0.0813, 0.7452], ["O", 0.9635, 0.0788, 0.8577], ["O", 0.8725, 0.6549, 0.9593], ["O", 0.7121, 0.0074, 0.6956], ["Al", 0.3829, 0.9212, 0.8479], ["Ti", 0.3644, 0.5852, 0.7843], ["O", 0.471, 0.0124, 0.9609], ["O", 0.7744, 0.9764, 0.7501], ["Al", 0.1953, 0.9611, 0.8222], ["N", 0.1862, 0.1097, 0.8102], ["O", 0.2591, 0.0223, 0.7027], ["O", 0.6888, 0.8355, 0.6502], ["O", 0.6872, 0.3542, 0.9617], ["Al", 0.2856, 0.725, 0.7316], ["Ti", 0.328, 0.0136, 0.9405], ["Al", 0.2978, 0.2458, 0.7845], ["O", 0.0084, 0.0116, 0.6504], ["O", 0.0592, 0.862, 0.9129], ["O", 0.3645, 0.1759, 0.9134], ["N", 0.2632, 0.9944, 0.8616], ["Al", 0.0009, 0.3702, 0.6677], ["Ti", 0.1724, 0.0242, 0.6674], ["O", 0.9974, 0.1042, 0.7054], ["O", 0.3115, 0.5501, 0.8526], ["O", 0.2049, 0.1532, 0.7506], ["O", 0.2202, 0.757, 0.8534], ["Ti", 0.8648, 0.4451, 0.8212], ["Al", 0.7312, 0.5364, 0.7684], ["Al", 0.5659, 0.2289, 0.7403], ["Al", 0.1565, 0.6689, 0.9446], ["Al", 0.6416, 0.2093, 0.8504], ["O", 0.0055, 0.2175, 0.7651], ["O", 0.3997, 0.4466, 0.9065], ["Al", 0.0176, 0.3327, 0.9443], ["O", 0.9194, 0.8005, 0.857], ["N", 0.3718, 0.6785, 0.6559], ["N", 0.5356, 0.7131, 0.8032], ["O", 0.8257, 0.458, 0.9077], ["O", 0.9412, 0.6451, 0.6967], ["Al", 0.8672, 0.9094, 0.8728], ["O", 0.3071, 0.161, 0.9639], ["O", 0.1088, 0.6386, 0.9066], ["N", 0.0143, 0.8881, 0.7439], ["O", 0.6961, 0.1918, 0.7539], ["N", 0.0009, 0.5219, 0.8484], ["Al", 0.9707, 0.5332, 0.7206], ["Al", 0.8352, 0.4835, 0.9457], ["Al", 0.5741, 0.4218, 0.8273], ["N", 0.2321, 0.835, 0.7544], ["O", 0.8862, 0.3794, 0.6966], ["O", 0.6779, 0.535, 0.693], ["Al", 0.0515, 0.7615, 0.7676], ["O", 0.704, 0.3399, 0.6527], ["Ti", 0.8718, 0.7364, 0.7228], ["N", 0.7652, 0.0667, 0.8101], ["O", 0.7173, 0.6756, 0.9189], ["N", 0.8666, 0.184, 0.6551], ["O", 0.534, 0.2857, 0.8564], ["Ti", 0.9014, 0.8108, 0.9333], ["O", 0.2689, 0.2634, 0.864], ["O", 0.4682, 0.355, 0.7976], ["O", 0.2616, 0.3891, 0.7824], ["O", 0.0523, 0.8001, 0.8056], ["O", 0.4079, 0.1041, 0.7575], ["O", 0.5104, 0.5319, 0.6499], ["N", 0.9083, 0.5939, 0.753], ["Ti", 0.5224, 0.8106, 0.676], ["Ti", 0.697, 0.18, 0.6719], ["Ti", 0.9663, 0.4605, 0.889], ["N", 0.4366, 0.8656, 0.709], ["Ti", 0.4135, 0.9977, 0.6876], ["O", 0.6788, 0.2683, 0.8133], ["Al", 0.8874, 0.1678, 0.8395], ["O", 0.1701, 0.3248, 0.9572], ["O", 0.6418, 0.8573, 0.9593], ["O", 0.1942, 0.8882, 0.6518], ["Al", 0.1881, 0.5962, 0.8393], ["Ti", 0.5287, 0.7003, 0.8421], ["O", 0.8341, 0.8263, 0.6916], ["N", 0.3371, 0.8953, 0.9123], ["Ti", 0.1752, 0.8296, 0.8879], ["O", 0.3554, 0.9576, 0.8116], ["Al", 0.222, 0.0024, 0.7407], ["Al", 0.8383, 0.5176, 0.6685], ["Ti", 0.6314, 0.0088, 0.7327], ["Ti", 0.3381, 0.3208, 0.9405], ["N", 0.5321, 0.018, 0.6548], ["Al", 0.6837, 0.6744, 0.6677], ["O", 0.3125, 0.1699, 0.6507], ["O", 0.598, 0.3985, 0.745], ["Ti", 0.4756, 0.8527, 0.9342], ["O", 0.8212, 0.8432, 0.8019], ["O", 0.3238, 0.6969, 0.9587], ["Al", 0.5863, 0.9118, 0.8809], ["O", 0.7007, 0.6585, 0.7471], ["Ti", 0.5389, 0.6163, 0.9256], ["Ti", 0.7073, 0.9019, 0.7888], ["O", 0.9218, 0.9317, 0.9629]]}, "structure_after_r2scan": {"lattice_angstrom": [[9.567, 5.524, 0.0], [-9.567, 5.524, 0.0], [0.0, 0.0, 45.893]], "sites_fractional": [["Ga", 0.003, 0.5064, 0.6096], ["Ga", 0.1724, 0.8397, 0.6113], ["Ga", 0.0018, 0.0035, 0.6095], ["Ga", 0.169, 0.3414, 0.6131], ["Ga", 0.3396, 0.6712, 0.6147], ["Ga", 0.3368, 0.1714, 0.6108], ["Ga", 0.5046, 0.5052, 0.6102], ["Ga", 0.6699, 0.8361, 0.6097], ["Ga", 0.5058, 0.0042, 0.6131], ["Ga", 0.6732, 0.3359, 0.6117], ["Ga", 0.8342, 0.6675, 0.6082], ["Ga", 0.8409, 0.1705, 0.6131], ["N", 0.1739, 0.6733, 0.5985], ["N", 0.3402, 0.0057, 0.5976], ["N", 0.1694, 0.1742, 0.5979], ["N", 0.3348, 0.5031, 0.5978], ["N", 0.5026, 0.8371, 0.5979], ["N", 0.5057, 0.3365, 0.5982], ["N", 0.669, 0.6708, 0.5956], ["N", 0.8363, 0.004, 0.597], ["N", 0.6727, 0.1692, 0.598], ["N", 0.8352, 0.501, 0.5958], ["N", 0.0039, 0.8366, 0.5971], ["N", 0.0043, 0.338, 0.5975], ["Ga", 0.1687, 0.668, 0.5554], ["Ga", 0.335, 0.0008, 0.5551], ["Ga", 0.1673, 0.1689, 0.555], ["Ga", 0.3327, 0.5005, 0.5554], ["Ga", 0.4995, 0.8336, 0.5554], ["Ga", 0.5013, 0.3339, 0.5551], ["Ga", 0.6665, 0.6672, 0.5539], ["Ga", 0.8333, 0.0009, 0.5546], ["Ga", 0.6675, 0.1666, 0.5555], ["Ga", 0.8331, 0.4993, 0.554], ["Ga", 0.0009, 0.8338, 0.5545], ["Ga", 0.0006, 0.3332, 0.5551], ["N", 0.0, 0.5, 0.5408], ["N", 0.1667, 0.8333, 0.5408], ["N", 0.0, 0.0, 0.5408], ["N", 0.1667, 0.3333, 0.5408], ["N", 0.3333, 0.6667, 0.5408], ["N", 0.3333, 0.1667, 0.5408], ["N", 0.5, 0.5, 0.5408], ["N", 0.6667, 0.8333, 0.5408], ["N", 0.5, 0.0, 0.5408], ["N", 0.6667, 0.3333, 0.5408], ["N", 0.8333, 0.6667, 0.5408], ["N", 0.8333, 0.1667, 0.5408], ["Ga", 0.0, 0.5, 0.4982], ["Ga", 0.1667, 0.8333, 0.4982], ["Ga", 0.0, 0.0, 0.4982], ["Ga", 0.1667, 0.3333, 0.4982], ["Ga", 0.3333, 0.6667, 0.4982], ["Ga", 0.3333, 0.1667, 0.4982], ["Ga", 0.5, 0.5, 0.4982], ["Ga", 0.6667, 0.8333, 0.4982], ["Ga", 0.5, 0.0, 0.4982], ["Ga", 0.6667, 0.3333, 0.4982], ["Ga", 0.8333, 0.6667, 0.4982], ["Ga", 0.8333, 0.1667, 0.4982], ["N", 0.1667, 0.6667, 0.4842], ["N", 0.3333, 1.0, 0.4842], ["N", 0.1667, 0.1667, 0.4842], ["N", 0.3333, 0.5, 0.4842], ["N", 0.5, 0.8333, 0.4842], ["N", 0.5, 0.3333, 0.4842], ["N", 0.6667, 0.6667, 0.4842], ["N", 0.8333, 1.0, 0.4842], ["N", 0.6667, 0.1667, 0.4842], ["N", 0.8333, 0.5, 0.4842], ["N", 0.0, 0.8333, 0.4842], ["N", 1.0, 0.3333, 0.4842], ["Ga", 0.1667, 0.6667, 0.4416], ["Ga", 0.3333, 1.0, 0.4416], ["Ga", 0.1667, 0.1667, 0.4416], ["Ga", 0.3333, 0.5, 0.4416], ["Ga", 0.5, 0.8333, 0.4416], ["Ga", 0.5, 0.3333, 0.4416], ["Ga", 0.6667, 0.6667, 0.4416], ["Ga", 0.8333, 1.0, 0.4416], ["Ga", 0.6667, 0.1667, 0.4416], ["Ga", 0.8333, 0.5, 0.4416], ["Ga", 0.0, 0.8333, 0.4416], ["Ga", 1.0, 0.3333, 0.4416], ["N", 0.0, 0.5, 0.4276], ["N", 0.1667, 0.8333, 0.4276], ["N", 0.0, 0.0, 0.4276], ["N", 0.1667, 0.3333, 0.4276], ["N", 0.3333, 0.6667, 0.4276], ["N", 0.3333, 0.1667, 0.4276], ["N", 0.5, 0.5, 0.4276], ["N", 0.6667, 0.8333, 0.4276], ["N", 0.5, 0.0, 0.4276], ["N", 0.6667, 0.3333, 0.4276], ["N", 0.8333, 0.6667, 0.4276], ["N", 0.8333, 0.1667, 0.4276], ["Ga", 0.0, 0.5, 0.385], ["Ga", 0.1667, 0.8333, 0.385], ["Ga", 0.0, 0.0, 0.385], ["Ga", 0.1667, 0.3333, 0.385], ["Ga", 0.3333, 0.6667, 0.385], ["Ga", 0.3333, 0.1667, 0.385], ["Ga", 0.5, 0.5, 0.385], ["Ga", 0.6667, 0.8333, 0.385], ["Ga", 0.5, 0.0, 0.385], ["Ga", 0.6667, 0.3333, 0.385], ["Ga", 0.8333, 0.6667, 0.385], ["Ga", 0.8333, 0.1667, 0.385], ["N", 0.1667, 0.6667, 0.3711], ["N", 0.3333, 1.0, 0.3711], ["N", 0.1667, 0.1667, 0.3711], ["N", 0.3333, 0.5, 0.3711], ["N", 0.5, 0.8333, 0.3711], ["N", 0.5, 0.3333, 0.3711], ["N", 0.6667, 0.6667, 0.3711], ["N", 0.8333, 1.0, 0.3711], ["N", 0.6667, 0.1667, 0.3711], ["N", 0.8333, 0.5, 0.3711], ["N", 0.0, 0.8333, 0.3711], ["N", 1.0, 0.3333, 0.3711], ["H", 0.3333, 1.0, 0.3488], ["H", 0.1667, 0.1667, 0.3488], ["H", 0.3333, 0.5, 0.3488], ["H", 0.5, 0.8333, 0.3488], ["H", 0.6667, 0.6667, 0.3488], ["H", 0.6667, 0.1667, 0.3488], ["H", 0.8333, 0.5, 0.3488], ["H", 0.0, 0.8333, 0.3488], ["H", 1.0, 0.3333, 0.3488], ["Ga", 0.9974, 0.4952, 0.9999], ["Ga", 0.1644, 0.8308, 0.0013], ["Ga", 0.9899, 0.9903, 0.0], ["Ga", 0.1664, 0.3295, 0.9996], ["Ga", 0.3294, 0.6661, 0.9996], ["Ga", 0.3281, 0.1637, 0.0034], ["Ga", 0.4971, 0.4947, 0.9986], ["Ga", 0.662, 0.8332, 0.9993], ["Ga", 0.4961, 0.0, 0.0009], ["Ga", 0.6645, 0.331, 0.9999], ["Ga", 0.8352, 0.6621, 0.9995], ["Ga", 0.8324, 0.1624, 0.9989], ["N", 0.1634, 0.6632, 0.0144], ["N", 0.3301, 0.9977, 0.0153], ["N", 0.1568, 0.1603, 0.0142], ["N", 0.3311, 0.4991, 0.0131], ["N", 0.4953, 0.8316, 0.0139], ["N", 0.4975, 0.3309, 0.0146], ["N", 0.6658, 0.6651, 0.0117], ["N", 0.8277, 0.9968, 0.0143], ["N", 0.6667, 0.1634, 0.0132], ["N", 0.8329, 0.4974, 0.0149], ["N", 0.9979, 0.8297, 0.0144], ["N", 0.9988, 0.3281, 0.0134], ["Ga", 0.1662, 0.666, 0.0566], ["Ga", 0.333, 0.9994, 0.0573], ["Ga", 0.1644, 0.1659, 0.0567], ["Ga", 0.3331, 0.5001, 0.056], ["Ga", 0.4993, 0.833, 0.0564], ["Ga", 0.5007, 0.3339, 0.0567], ["Ga", 0.6668, 0.6666, 0.0555], ["Ga", 0.8325, 1.0, 0.0565], ["Ga", 0.6673, 0.1666, 0.0561], ["Ga", 0.8337, 0.5001, 0.0566], ["Ga", 0.9996, 0.8328, 0.0567], ["Ga", 0.9998, 0.3326, 0.0561], ["N", 0.0, 0.5, 0.0705], ["N", 0.1667, 0.8333, 0.0705], ["N", 0.0, 0.0, 0.0705], ["N", 0.1667, 0.3333, 0.0705], ["N", 0.3333, 0.6667, 0.0705], ["N", 0.3333, 0.1667, 0.0705], ["N", 0.5, 0.5, 0.0705], ["N", 0.6667, 0.8333, 0.0705], ["N", 0.5, 0.0, 0.0705], ["N", 0.6667, 0.3333, 0.0705], ["N", 0.8333, 0.6667, 0.0705], ["N", 0.8333, 0.1667, 0.0705], ["Ga", 0.0, 0.5, 0.1132], ["Ga", 0.1667, 0.8333, 0.1132], ["Ga", 0.0, 0.0, 0.1132], ["Ga", 0.1667, 0.3333, 0.1132], ["Ga", 0.3333, 0.6667, 0.1132], ["Ga", 0.3333, 0.1667, 0.1132], ["Ga", 0.5, 0.5, 0.1132], ["Ga", 0.6667, 0.8333, 0.1132], ["Ga", 0.5, 0.0, 0.1132], ["Ga", 0.6667, 0.3333, 0.1132], ["Ga", 0.8333, 0.6667, 0.1132], ["Ga", 0.8333, 0.1667, 0.1132], ["N", 0.1667, 0.6667, 0.1271], ["N", 0.3333, 1.0, 0.1271], ["N", 0.1667, 0.1667, 0.1271], ["N", 0.3333, 0.5, 0.1271], ["N", 0.5, 0.8333, 0.1271], ["N", 0.5, 0.3333, 0.1271], ["N", 0.6667, 0.6667, 0.1271], ["N", 0.8333, 1.0, 0.1271], ["N", 0.6667, 0.1667, 0.1271], ["N", 0.8333, 0.5, 0.1271], ["N", 0.0, 0.8333, 0.1271], ["N", 1.0, 0.3333, 0.1271], ["Ga", 0.1667, 0.6667, 0.1698], ["Ga", 0.3333, 1.0, 0.1698], ["Ga", 0.1667, 0.1667, 0.1698], ["Ga", 0.3333, 0.5, 0.1698], ["Ga", 0.5, 0.8333, 0.1698], ["Ga", 0.5, 0.3333, 0.1698], ["Ga", 0.6667, 0.6667, 0.1698], ["Ga", 0.8333, 1.0, 0.1698], ["Ga", 0.6667, 0.1667, 0.1698], ["Ga", 0.8333, 0.5, 0.1698], ["Ga", 0.0, 0.8333, 0.1698], ["Ga", 1.0, 0.3333, 0.1698], ["N", 0.0, 0.5, 0.1837], ["N", 0.1667, 0.8333, 0.1837], ["N", 0.0, 0.0, 0.1837], ["N", 0.1667, 0.3333, 0.1837], ["N", 0.3333, 0.6667, 0.1837], ["N", 0.3333, 0.1667, 0.1837], ["N", 0.5, 0.5, 0.1837], ["N", 0.6667, 0.8333, 0.1837], ["N", 0.5, 0.0, 0.1837], ["N", 0.6667, 0.3333, 0.1837], ["N", 0.8333, 0.6667, 0.1837], ["N", 0.8333, 0.1667, 0.1837], ["Ga", 0.0, 0.5, 0.2264], ["Ga", 0.1667, 0.8333, 0.2264], ["Ga", 0.0, 0.0, 0.2264], ["Ga", 0.1667, 0.3333, 0.2264], ["Ga", 0.3333, 0.6667, 0.2264], ["Ga", 0.3333, 0.1667, 0.2264], ["Ga", 0.5, 0.5, 0.2264], ["Ga", 0.6667, 0.8333, 0.2264], ["Ga", 0.5, 0.0, 0.2264], ["Ga", 0.6667, 0.3333, 0.2264], ["Ga", 0.8333, 0.6667, 0.2264], ["Ga", 0.8333, 0.1667, 0.2264], ["N", 0.1667, 0.6667, 0.2403], ["N", 0.3333, 1.0, 0.2403], ["N", 0.1667, 0.1667, 0.2403], ["N", 0.3333, 0.5, 0.2403], ["N", 0.5, 0.8333, 0.2403], ["N", 0.5, 0.3333, 0.2403], ["N", 0.6667, 0.6667, 0.2403], ["N", 0.8333, 1.0, 0.2403], ["N", 0.6667, 0.1667, 0.2403], ["N", 0.8333, 0.5, 0.2403], ["N", 0.0, 0.8333, 0.2403], ["N", 1.0, 0.3333, 0.2403], ["H", 0.3333, 1.0, 0.2625], ["H", 0.1667, 0.1667, 0.2625], ["H", 0.3333, 0.5, 0.2625], ["H", 0.5, 0.8333, 0.2625], ["H", 0.6667, 0.6667, 0.2625], ["H", 0.6667, 0.1667, 0.2625], ["H", 0.8333, 0.5, 0.2625], ["H", 0.0, 0.8333, 0.2625], ["H", 1.0, 0.3333, 0.2625], ["O", 0.8579, 0.9348, 0.9107], ["O", 0.0514, 0.2723, 0.8267], ["O", 0.1391, 0.5703, 0.7159], ["O", 0.8087, 0.2556, 0.857], ["Al", 0.3513, 0.4269, 0.8685], ["O", 0.3665, 0.6373, 0.7491], ["Ti", 0.8642, 0.9994, 0.678], ["N", 0.0053, 0.4876, 0.9583], ["O", 0.8673, 0.1606, 0.9575], ["O", 0.7988, 0.6291, 0.6469], ["Al", 0.3538, 0.1615, 0.8746], ["O", 0.185, 0.5508, 0.8009], ["N", 0.7518, 0.5316, 0.811], ["N", 0.5695, 0.1397, 0.7056], ["Al", 0.3825, 0.9353, 0.7748], ["Ti", 0.5461, 0.5099, 0.7185], ["Al", 0.0768, 0.347, 0.7912], ["O", 0.5162, 0.5093, 0.85], ["Al", 0.7794, 0.9946, 0.9371], ["O", 0.3751, 0.4277, 0.7026], ["O", 0.1746, 0.8286, 0.9609], ["O", 0.6463, 0.9932, 0.914], ["Al", 0.7505, 0.1879, 0.7892], ["O", 0.5272, 0.9149, 0.7674], ["N", 0.4784, 0.7262, 0.9078], ["Al", 0.3533, 0.5019, 0.6695], ["O", 0.6815, 0.8373, 0.8627], ["Al", 0.115, 0.1595, 0.8388], ["O", 0.5358, 0.03, 0.865], ["O", 0.1706, 0.385, 0.655], ["O", 0.5592, 0.6813, 0.6961], ["N", 0.4641, 0.4682, 0.9579], ["Al", 0.8701, 0.7275, 0.821], ["O", 0.9132, 0.3546, 0.7926], ["O", 0.9806, 0.4979, 0.6494], ["O", 0.0136, 0.337, 0.9066], ["O", 0.452, 0.801, 0.8505], ["Ti", 0.0001, 0.0675, 0.7459], ["O", 0.9514, 0.0638, 0.8578], ["O", 0.865, 0.648, 0.9593], ["O", 0.7104, 0.0031, 0.6955], ["Al", 0.3725, 0.9059, 0.8474], ["Ti", 0.3511, 0.5719, 0.7839], ["O", 0.4686, 0.0064, 0.9606], ["O", 0.7673, 0.9618, 0.7501], ["Al", 0.1835, 0.9461, 0.8218], ["N", 0.17, 0.0921, 0.8097], ["O", 0.2546, 0.0102, 0.7025], ["O", 0.6868, 0.8302, 0.6502], ["O", 0.6838, 0.3465, 0.9614], ["Al", 0.2804, 0.7151, 0.7306], ["Ti", 0.3261, 0.007, 0.9402], ["Al", 0.285, 0.2311, 0.7848], ["O", 0.0058, 0.0067, 0.6503], ["O", 0.0468, 0.8461, 0.9121], ["O", 0.356, 0.164, 0.9132], ["N", 0.2535, 0.9809, 0.8612], ["Al", 0.9998, 0.3646, 0.6678], ["Ti", 0.1674, 0.0159, 0.6675], ["O", 0.9933, 0.0911, 0.7057], ["O", 0.3004, 0.535, 0.8522], ["O", 0.1984, 0.14, 0.7505], ["O", 0.2107, 0.7432, 0.8537], ["Ti", 0.8532, 0.4266, 0.8222], ["Al", 0.7259, 0.5239, 0.7681], ["Al", 0.5592, 0.2163, 0.7408], ["Al", 0.1547, 0.665, 0.9445], ["Al", 0.6286, 0.1933, 0.8506], ["O", 0.9996, 0.2061, 0.7649], ["O", 0.389, 0.4322, 0.9057], ["Al", 0.0132, 0.3266, 0.9443], ["O", 0.9079, 0.7857, 0.8567], ["N", 0.3717, 0.6753, 0.6555], ["N", 0.5217, 0.6975, 0.8027], ["O", 0.8209, 0.4523, 0.9076], ["O", 0.935, 0.6346, 0.6963], ["Al", 0.8558, 0.894, 0.8727], ["O", 0.3009, 0.1529, 0.9638], ["O", 0.1052, 0.6292, 0.9067], ["N", 0.0084, 0.8753, 0.7436], ["O", 0.6888, 0.1786, 0.7541], ["N", 0.9912, 0.5083, 0.8487], ["Al", 0.9669, 0.524, 0.7199], ["Al", 0.8305, 0.4776, 0.9456], ["Al", 0.563, 0.4055, 0.8267], ["N", 0.2247, 0.821, 0.7538], ["O", 0.8821, 0.3686, 0.6964], ["O", 0.6717, 0.5245, 0.6925], ["Al", 0.0447, 0.7475, 0.7674], ["O", 0.7023, 0.3325, 0.6525], ["Ti", 0.866, 0.7247, 0.7228], ["N", 0.7559, 0.0514, 0.8101], ["O", 0.7097, 0.6667, 0.9185], ["N", 0.8662, 0.1784, 0.6548], ["O", 0.5237, 0.2718, 0.8564], ["Ti", 0.8932, 0.8027, 0.9333], ["O", 0.2569, 0.247, 0.8636], ["O", 0.4559, 0.3369, 0.7972], ["O", 0.2506, 0.3756, 0.7825], ["O", 0.0417, 0.7843, 0.8054], ["O", 0.401, 0.0881, 0.7567], ["O", 0.5073, 0.5263, 0.6496], ["N", 0.9023, 0.582, 0.7522], ["Ti", 0.5207, 0.804, 0.6761], ["Ti", 0.6968, 0.1734, 0.6723], ["Ti", 0.9634, 0.4543, 0.8898], ["N", 0.4355, 0.8589, 0.709], ["Ti", 0.4133, 0.9931, 0.6882], ["O", 0.665, 0.2509, 0.8135], ["Al", 0.8767, 0.1539, 0.8399], ["O", 0.1647, 0.3183, 0.9575], ["O", 0.6394, 0.8588, 0.9597], ["O", 0.1836, 0.879, 0.6511], ["Al", 0.1779, 0.5825, 0.8392], ["Ti", 0.5185, 0.6849, 0.8417], ["O", 0.8295, 0.8159, 0.6913], ["N", 0.3299, 0.8844, 0.9125], ["Ti", 0.1673, 0.8187, 0.8875], ["O", 0.3437, 0.9415, 0.8111], ["Al", 0.2153, 0.989, 0.7405], ["Al", 0.8339, 0.5097, 0.668], ["Ti", 0.626, 0.997, 0.7329], ["Ti", 0.3298, 0.3094, 0.9403], ["N", 0.5301, 0.0125, 0.655], ["Al", 0.68, 0.6671, 0.6679], ["O", 0.3092, 0.1608, 0.6508], ["O", 0.5917, 0.3865, 0.7446], ["Ti", 0.4726, 0.8448, 0.9345], ["O", 0.8078, 0.8237, 0.8014], ["O", 0.3205, 0.6908, 0.959], ["Al", 0.5748, 0.8964, 0.8806], ["O", 0.6945, 0.646, 0.7466], ["Ti", 0.5293, 0.6013, 0.9242], ["Ti", 0.6982, 0.8874, 0.7886], ["O", 0.9198, 0.9276, 0.9626]]}, "definitions": "The barrier for holes is the channel's valence edge less the insulator's, and that for electrons is the insulator's conduction edge less the channel's. By our own rule, the glass's valence edge passes over one filled level for every 20 anions, which in oxides usually puts it 0.2 to 0.7 eV under the highest, and with nitrogen can put it further. Its conduction edge passes over up to as many empty levels that are spread over fewer than ten atoms.", "run_times": ["r²SCAN and HSE06 on the channel's crystal (4 atoms): 11 s on 16 vCPUs (Intel Xeon).", "melt, quench and vibrations of the glass with PET-MAD, 6 runs (115 atoms): 2,244 to 2,670 s each on 4 vCPUs (AMD EPYC).", "r²SCAN relaxation of the glass in the DFT code, 6 runs (115 atoms): 169 to 391 s each on 16 vCPUs (AMD EPYC, Intel Xeon).", "levels of the glass in the DFT code, once with HSE06 and twice with dielectric-dependent PBE0, 6 runs (115 atoms): 301 to 462 s each on 16 vCPUs (AMD EPYC, Intel Xeon).", "melt and quench of the insulator on the channel with PET-MAD, 10 runs (303 atoms): 858 to 2,095 s each on 16 vCPUs (AMD EPYC, Intel Xeon).", "r²SCAN relaxation of the stack in the DFT code, 10 runs (393 atoms): 319 to 737 s each on 16 vCPUs (AMD EPYC, Intel Xeon)."]}